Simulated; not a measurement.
{"formula": "YFeNiP2", "space_group": "I-4m2", "property": "electric field gradients and quadrupole couplings", "method": {"name": "r²SCAN", "program": "our DFT code", "known_error": "In our tests on 74 crystals, none a known magnet or with a U, 83 quadrupole couplings lay typically 10% from the measured ones, but small ones can be far off, and in four salts with nearly degenerate d orbitals Fe's Mössbauer splittings were mostly 1.6 to 3 times too large."}, "notes": ["The gradients are for atoms at rest. Vzz is the tensor's principal value of largest size. A coupling is the size of eQVzz/h, for the isotope's tabulated quadrupole moment Q (Stone, IAEA, INDC(NDS)-0833, 2021).", "The gradient at Ni is less sure than the known error says. In our repeats of gradients over 0.3 × 10²¹ V/m² that passed our other checks, our DFT code's and VASP's sizes differed by over a quarter at 17 of 48 sites of Ni and 12 of 44 of Ir, against 4% of all others.", "The gradients are those of the magnetic state, whose order, uneven filling of the orbitals or slight distortion can give a site a gradient or an asymmetry that the structure's symmetry forbids. Where it makes a site's atoms differ, the largest is given. An NQR line leaves out the hyperfine field of that order, which would split it.", "The remaining notes are on the crystal's structure and ground state.", "r²SCAN puts the magnetic metals Cr, Fe and Co too low in energy beside many of their compounds, so one that has been made can seem unstable, most of all where that element is among its competing phases.", "r²SCAN can give a metal moments that are too large, or that the real one lacks, and can choose the wrong order."], "caution": "Some of these results are doubtful; see the notes after them.", "values": {"sites": {"Y": {"Vzz_1e21_V_per_m2": -2.31, "asymmetry": 0.0}, "Fe": {"Vzz_1e21_V_per_m2": 0.45, "asymmetry": 0.0}, "Ni": {"Vzz_1e21_V_per_m2": -0.67, "asymmetry": 0.0, "Vzz_axis": "along c", "isotope": "61Ni", "quadrupole_coupling_size_MHz": 2.63, "highest_NQR_line_MHz": 1.32}, "P": {"Vzz_1e21_V_per_m2": 5.86, "asymmetry": 0.3}}}, "structure": {"cell": {"a": 3.861, "c": 9.447}, "sites": [["Y", "2a", 0, 0, 0], ["Fe", "2c", 0, 0.5, 0.25], ["Ni", "2d", 0, 0.5, 0.75], ["P", "4e", 0, 0, 0.3724]], "relaxed_in": "r²SCAN", "starting_structure": "a calculated one from the Open Quantum Materials Database"}, "ground_state": {"method": "r²SCAN", "program": "our DFT code", "energy_above_hull_meV_per_atom": 41, "magnetic_order": "ferromagnetic", "kind_of_order_is_decided_in_this_method": false}, "notes_on_the_results": {"notes": ["By Löwdin's projections, Ni's d orbitals hold 8.91 electrons, and dxy + dx²−y² − (dxz + dyz)/2 − dz² is −0.05, with z along the axis of Vzz. These counts move charge from anions to cations, so they compare only between sites with like neighbours, and to about 0.03 electron. A positive imbalance makes Vzz more positive, but uneven p orbitals, which aren't counted, often outweigh it.", "At Y, Fe and P, a coarser mesh of k-points may change the gradient by up to a quarter, or by 0.04 × 10²¹ V/m² where it is small.", "The remaining notes are on the crystal's structure and ground state.", "The magnetic order is undecided, since the lowest states are too close to rank with confidence."]}, "run_times": {"this_property": ["Our DFT code, r²SCAN single point with electric field gradients, 2 runs (5 atoms, spin-polarised): 41 s (3,087 k-points) and 56 s (5,400 k-points) on 16 vCPUs (AMD EPYC).", "Our DFT code, r²SCAN single point (5 atoms, 1,568 k-points, spin-polarised): 83 s on 4 vCPUs (AMD EPYC).", "Together these used 31 vCPU-minutes."]}}